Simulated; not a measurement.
{"formula": "SrGeN2", "space_group": "Pbca", "property": "refractive index and optical absorption", "method": {"name": "r²SCAN by independent particles, moved to HSE06's gap, without excitons, local fields, phonons or spin–orbit coupling", "program": "dft", "known_error": "In our tests on 54 crystals with direct gaps over 1.2 eV, it missed the refractive index measured below the gap by 3% on average, while Abbe numbers were about a quarter too high, and absorption near the edge was often only half the measured."}, "notes": ["The onsets share the error of HSE06's gap. In our tests on 150 semiconductors to which it gave 1 to 4 eV, HSE06 missed the measured gap by 0.3 eV on average, and was up to about 1 eV too narrow in ionic ones.", "The remaining notes are on the crystal's structure and ground state.", "The gap in r²SCAN is typically 20 to 30% too narrow, by our tests."], "structure": {"cell": {"a": 5.371, "b": 10.733, "c": 16.038}, "sites": [["Sr", "8c", 0.1563, 0.2278, 0.1863], ["Sr", "8c", 0.2474, 0.5159, 0.5651], ["Ge", "8c", 0.1853, 0.2325, 0.437], ["Ge", "8c", 0.2383, 0.5144, 0.8118], ["N", "8c", 0.0928, 0.5246, 0.2136], ["N", "8c", 0.1506, 0.7171, 0.0341], ["N", "8c", 0.184, 0.5743, 0.409], ["N", "8c", 0.1978, 0.181, 0.836]], "relaxed_in": "r²SCAN", "starting_structure": "a calculated one from the Materials Project"}, "values": {"refractive_index_at_long_wavelengths": 2.22, "electronic_permittivity": 4.94, "refractive_index_at_589_nm": 2.29, "refractive_index_at_589_nm_by_polarisation": {"along a": 2.29, "along b": 2.28, "along c": 2.32}, "birefringence_at_long_wavelengths": 0.042, "birefringence_at_589_nm": 0.042, "abbe_number": 24, "onset_of_direct_absorption_at_1_per_μm_eV": 4.04, "onset_above_band_gap_eV": 0.16, "onset_of_direct_absorption_at_10_per_μm_eV": 4.87, "direct_absorption_at_589_nm_per_μm": 0, "efficiency_of_an_ideal_solar_cell_0.5_μm_thick_by_direct_absorption_percent": 0.0}, "ground_state": {"method": "r²SCAN", "program": "dft", "energy_above_hull_meV_per_atom": 33, "magnetic_order": "none"}, "notes_on_the_results": {"notes": ["Every transition is moved up by 0.69 eV, which makes the least direct gap 3.87 eV, as in HSE06. That is also its band gap.", "The transition across r²SCAN's least direct gap, at Γ, is forbidden or nearly so: its Kane energy 2|p|²/m is under 0.01 eV. The first transition at that point whose mean Kane energy is 1 eV or more lies 0.09 eV higher.", "Some polarisation reaches 1 per μm at 3.97 eV, and at 4.35 eV all of them do, a spread of 0.38 eV. By axis, it is first reached at 4.06 eV along a, 3.97 eV along b and 4.35 eV along c.", "Up to 11 eV, the mean ε₂, smoothed by 0.1 eV, has a peak of 7.0 at 6.2 eV.", "The remaining notes are on the crystal's structure and ground state.", "The crystal lies 33 meV per atom above another structure of this formula, one from Alexandria in space group C2/c."]}, "run_times": {"this_property": ["HSE06 single point with band energies (64 atoms, 6 k-points, bands at 6 k-points): 2.3 min on 32 vCPUs (Intel Xeon).", "r²SCAN single point with independent-particle optics (64 atoms, 30 k-points, 547 bands, k·p interpolation between the k-points): 4.8 min on 16 vCPUs (Intel Xeon).", "r²SCAN single point with independent-particle optics (64 atoms, 30 k-points, 1 k-point for the optics, 181 empty bands): 94 s on 16 vCPUs (Intel Xeon).", "Together these used 2.9 vCPU-hours."]}}